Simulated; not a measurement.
{"formula": "BaTe", "space_group": "Pm-3m", "property": "large polarons", "method": {"name": "r²SCAN+rVV10, by Fröhlich's model and Feynman's solution of it, from the band masses, the Born charges and the vibrations at Γ, with the response to a field in r²SCAN", "program": "dft", "known_error": "In our tests on six simple semiconductors and halides, the electrons' coupling lay within 20% of the value that follows from measurements in five (listed by Devreese, arXiv:cond-mat/0004497) and was half of it in CuCl (whose measured phonon we took from memory), and holes, edges of d or f bands and compounds of Pb, Bi or Po weren't tested."}, "notes": ["Spin–orbit coupling is left out. Where an edge is made of the levels of Te, other than s levels, it can change that carrier's mass severalfold, and the other values change with the mass.", "Masses are in electron masses, at the polar phonons' energy from each band edge, and α is the Fröhlich coupling. The model leaves out short-range forces, which can trap a carrier whatever its α.", "The remaining notes are on the crystal's structure and ground state.", "A real form can lie above another if it is made at high pressure or temperature. DFT can also misrank two forms, as r²SCAN puts rutile above anatase, and hcp Co above bcc.", "Without spin–orbit coupling, a narrow gap in r²SCAN+rVV10 of a compound of Sb, Te, Hg or Tl can be too wide as well as too narrow."], "caution": "Some of these results are doubtful; see the notes after them.", "structure": {"cell": {"a": 4.211}, "sites": [["Ba", "1a", 0, 0, 0], ["Te", "1b", 0.5, 0.5, 0.5]], "relaxed_in": "r²SCAN+rVV10", "starting_structure": "a calculated one from the Materials Project"}, "values": {"electron_frohlich_coupling": 1.67, "electron_polaron_binding_meV": 28, "electron_polaron_mass_m_e": 0.48, "hole_frohlich_coupling": 1.68, "hole_polaron_binding_meV": 28, "hole_polaron_mass_m_e": 0.45, "mean_longitudinal_polar_phonon_meV": 17}, "ground_state": {"method": "r²SCAN+rVV10", "program": "dft", "energy_above_hull_meV_per_atom": 140, "magnetic_order": "none"}, "notes_on_the_results": {"notes": ["ε∞ is 7.12 and ε₀ is 22.8, and 1/ε∞ − 1/ε₀, as a mean over directions, is 0.0965. The longitudinal polar modes that screen most lie at about 17 meV.", "Electrons, at Γ: the conductivity mass is 0.34, and α uses ⟨√m⟩² = 0.37, over 2 bands. Summed over the polar modes, α is 1.67, and with a mean phonon of 17 meV the length √(ħ/2mω) is 25.1 Å. The polaron is bound by 28.3 meV, and its mass is 0.48. The bands' mixing, which is left out, would make the polaron heavier. By direction and band, the masses run from about 0.16 to 1.2 or more, so one mass stands for them only roughly.", "Holes, at M: the conductivity mass is 0.30, and α uses ⟨√m⟩² = 0.37. Summed over the polar modes, α is 1.68, and with a mean phonon of 17 meV the length √(ħ/2mω) is 25.1 Å. The polaron is bound by 28.4 meV, and its mass is 0.45. With the band's anisotropy, the coupling is taken to add to the polaron's mass as α = 2.10 would in a round band. By direction and band, the masses run from about 0.14 to 0.71 or more, so one mass stands for them only roughly.", "With so narrow a calculated gap, ε∞ and a light band's mass can be far off, and the polarons' values with them.", "The remaining notes are on the crystal's structure and ground state.", "The crystal lies 140 meV per atom above another structure of this formula, a measured one (COD 9008602) in space group Fm-3m."]}, "run_times": {"this_property": ["r²SCAN+rVV10 finite-difference Γ-point phonons with their ground state (2 atoms, 500 k-points): 17 s on 4 vCPUs (AMD EPYC).", "r²SCAN DFPT permittivity and Born charges with their ground state (2 atoms, 500 k-points, further k-points of its own for the field's response): 26 s on 4 vCPUs (AMD EPYC).", "r²SCAN+rVV10 single point with band energies, 2 runs (2 atoms, 128 k-points, bands at 49 k-points): 6 to 8 s each on 4 vCPUs (AMD EPYC).", "Together these used 3.8 vCPU-minutes."]}}